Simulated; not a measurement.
{"formula": "Hf2WSi2", "space_group": "P4/mbm", "property": "orbital make-up of the electronic states", "method": {"name": "r²SCAN, with Löwdin's projections of the states", "program": "our DFT code", "known_error": "In our tests on 61 crystals, our DFT code and VASP agreed within 0.05 eV on a centre and 1 point on a share nine times in ten, but another choice of orbitals often changes a share by 10 to 60% of itself, and typically moves a centre by 0.1 eV, or by 0.3 for an early metal's d and 0.7 for a metal's p."}, "notes": ["Our DFT code projects the states on free atoms' orbitals, made orthogonal by Löwdin's method, and our own script averages over energy, so counts and shares are approximate.", "A shell's centre is the mean energy of the middle 80% of its filled states, over all its element's atoms, and its marks are the means around their 10% and 90% points. Its count includes its share of the bonds, so a formally empty shell has one too.", "Energies are from the Fermi level, and states are counted down to −17 eV. A shell may have gaps between its marks, so its centre is a mean and needn't be a level. Weight in a distant band can pull a mark far out, and the centre too.", "Densities of states are of both spins, and are converged to about 5%, except beside narrow peaks and in dips. Those at the Fermi level are averaged over about 0.1 eV, so beside a steep edge they take in its tail.", "The rest of the states lies in shells that aren't named, such as most elements' outer s, or in no orbital, as between the atoms. Most metals' empty p shells aren't projected on, so their neighbours' counts and shares take in part of that weight.", "These states are calculated without spin–orbit coupling, which would split Hf 5d and W 5d."], "values": {"filled_shells": {"Hf 5d": {"electrons_per_atom": 3.2, "centre_eV": -2.95, "lower_mark_eV": -7.3, "upper_mark_eV": -0.9}, "W 5d": {"electrons_per_atom": 5.1, "centre_eV": -2.3, "lower_mark_eV": -5.2, "upper_mark_eV": -0.8}, "Si 3p": {"electrons_per_atom": 2.9, "centre_eV": -4.01, "lower_mark_eV": -7.3, "upper_mark_eV": -1.9}}, "states_at_the_fermi_level_per_eV_per_atom": 0.25, "mean_states_per_eV_per_atom_in_ranges_from_the_fermi_level": {"−1.5 to 0 eV": 0.46, "−0.3 to 0 eV": 0.26, "0 to 0.3 eV": 0.3, "0 to 1.5 eV": 0.44}, "shares_at_the_fermi_level_percent": {"W 5d": 43, "Hf 5d": 41, "Si 3p": 11, "the rest": 6}, "states_at_the_fermi_level_per_eV_per_atom_of_its_element": {"Hf 5d": 0.25, "W 5d": 0.52, "Si 3p": 0.066}}, "structure": {"cell": {"a": 6.645, "c": 3.737}, "sites": [["Hf", "4g", 0.1743, 0.6743, 0], ["W", "2b", 0, 0, 0.5], ["Si", "4h", 0.3722, 0.8722, 0.5]], "relaxed_in": "r²SCAN", "starting_structure": "a calculated one from the Alexandria database"}, "ground_state": {"method": "r²SCAN", "program": "our DFT code", "energy_above_hull_meV_per_atom": 0, "magnetic_order": "none"}, "notes_on_the_results": {"notes": ["Within 1.5 eV of the Fermi level the density of states, per eV and atom and averaged over about 0.1 eV, is highest (0.87) at the lower end of that range. Within 1.5 eV of the Fermi level it is lowest (0.24) at −0.05 eV.", "The remaining notes are on the crystal's structure and ground state.", "Spin–orbit coupling takes the ground state's density of states at the Fermi level from 0.25 to 0.20 per eV per atom."]}, "run_times": {"this_property": ["Our DFT code, r²SCAN single point with density of states (10 atoms, 360 k-points, 1,800-point k-mesh for the density of states): 24 s on 16 vCPUs (AMD EPYC)."]}}